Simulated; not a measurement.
{"formula": "CsAgCo2Cl6", "space_group": "C2/c", "property": "Bader charges", "method": {"name": "r²SCAN+U+rVV10 (U = 2.3 eV on Co), with Bader's analysis of the density", "program": "our DFT code", "known_error": "In our tests on over 100 crystals, our DFT code's and VASP's mean charges of an element differed by 0.01 e in the median, and by about 0.3 e at most, in perchlorates, where our DFT code's match a calculation with all the electrons."}, "notes": ["A Bader charge is not an oxidation state: in a salt it's usually smaller, and in an alloy it also counts how the atoms share the space.", "Our own script averages the atoms' charges, and gives any maximum of the density on a bond between two like atoms of a non-metal or metalloid to those atoms.", "The remaining notes are on the crystal's structure and ground state.", "In our tests on five chlorides and bromides, the gap in r²SCAN with a U was up to 1.5 eV too narrow.", "r²SCAN+U+rVV10 can choose the wrong magnetic order, or give one to a crystal that really has none."], "structure": {"cell": {"a": 13.207, "b": 12.16, "c": 7.046, "beta": 106.33}, "sites": [["Cs", "4e", 0, 0.2029, 0.25], ["Ag", "4e", 0, 0.6097, 0.25], ["Co", "8f", 0.215, 0.0893, 0.7858], ["Cl", "8f", 0.1102, 0.4343, 0.1292], ["Cl", "8f", 0.1354, 0.0233, 0.0168], ["Cl", "8f", 0.1649, 0.2649, 0.7141]], "relaxed_in": "r²SCAN+U+rVV10 (U = 2.3 eV on Co)", "starting_structure": "a calculated one from the Alexandria database"}, "values": {"mean_charges_e": {"Cs": 0.87, "Ag": 0.64, "Co": 1.23, "Cl": -0.66}, "mean_basin_volumes_Å3": {"Cs": 36.7, "Ag": 20.5, "Co": 13.0, "Cl": 31.3}}, "ground_state": {"method": "r²SCAN+U+rVV10", "program": "our DFT code", "energy_above_hull_meV_per_atom": 60, "magnetic_order": "antiferromagnetic"}, "run_times": {"this_property": ["Our DFT code, r²SCAN+U+rVV10 single point with Bader charges (20 atoms, 75 k-points, spin-polarised): 67 s on 16 vCPUs (AMD EPYC)."]}}